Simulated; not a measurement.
{"formula": "Sc2VO5", "space_group": "P1", "property": "a calculation that gave no result", "of": {"calculation": "a slab", "settings": {"faces": 3, "most_electrons": 3000, "hybrid_electrons": 1200, "states": true, "thickness": 12, "hybrid": true}, "face": "(0 1 1)", "cut": "2 of 2"}, "method": {"name": "a slab, for the crystal as relaxed in r²SCAN+U (U = 1 eV on V)", "program": "dft"}, "notes": ["The remaining notes are on the crystal's structure and ground state.", "In our tests on oxides, the gap in r²SCAN with a U missed measured ones by 0.5 eV on average, and was about as often too wide as too narrow.", "r²SCAN+U can choose the wrong magnetic order, or give one to a crystal that really has none.", "With a U, an order of the d orbitals can distort a crystal far more than it really does."], "caution": "The crystal's structure or ground state is in some doubt; see the notes after the results.", "structure": {"cell": {"a": 7.755, "b": 7.801, "c": 9.103, "alpha": 64.82, "beta": 64.91, "gamma": 89.68}, "sites": [["Sc", "1a", 0, 0, 0], ["Sc", "1a", 0.012, 0.459, 0.7278], ["Sc", "1a", 0.1301, 0.8653, 0.3584], ["Sc", "1a", 0.1645, 0.348, 0.0364], ["Sc", "1a", 0.2712, 0.8099, 0.7327], ["Sc", "1a", 0.533, 0.7657, 0.3672], ["Sc", "1a", 0.6125, 0.5851, 0.7414], ["Sc", "1a", 0.7601, 0.0949, 0.3996], ["Sc", "1a", 0.8057, 0.6139, 0.0305], ["Sc", "1a", 0.8579, 0.5005, 0.3989], ["V", "1a", 0.3161, 0.3087, 0.3806], ["V", "1a", 0.3821, 0.7637, 0.0466], ["V", "1a", 0.4378, 0.2318, 0.7135], ["V", "1a", 0.5849, 0.1793, 0.0474], ["V", "1a", 0.8561, 0.0374, 0.7101], ["O", "1a", 0.0087, 0.8951, 0.824], ["O", "1a", 0.0159, 0.0565, 0.199], ["O", "1a", 0.0625, 0.558, 0.8834], ["O", "1a", 0.0831, 0.3157, 0.5189], ["O", "1a", 0.1423, 0.6854, 0.2274], ["O", "1a", 0.1741, 0.2764, 0.8262], ["O", "1a", 0.2437, 0.7298, 0.534], ["O", "1a", 0.3081, 0.9541, 0.881], ["O", "1a", 0.3111, 0.2129, 0.2433], ["O", "1a", 0.3529, 0.6075, 0.9338], ["O", "1a", 0.4089, 0.1641, 0.5195], ["O", "1a", 0.4305, 0.917, 0.1567], ["O", "1a", 0.4602, 0.2879, 0.9019], ["O", "1a", 0.4668, 0.5371, 0.2425], ["O", "1a", 0.5641, 0.506, 0.5523], ["O", "1a", 0.5644, 0.8323, 0.564], ["O", "1a", 0.6559, 0.0771, 0.2235], ["O", "1a", 0.6558, 0.8138, 0.891], ["O", "1a", 0.7035, 0.1928, 0.6043], ["O", "1a", 0.7246, 0.4486, 0.9295], ["O", "1a", 0.8028, 0.7364, 0.1971], ["O", "1a", 0.8209, 0.1571, 0.8713], ["O", "1a", 0.8911, 0.3812, 0.2294], ["O", "1a", 0.8956, 0.6162, 0.5563], ["O", "1a", 0.9415, 0.9781, 0.5313]], "relaxed_in": "r²SCAN+U (U = 1 eV on V)", "starting_structure": "a measured one from the Crystallography Open Database"}, "ground_state": {"method": "r²SCAN+U", "program": "dft", "energy_above_hull_meV_per_atom": 0, "magnetic_order": "ferromagnetic", "kind_of_order_is_decided_in_this_method": false}, "notes_on_the_results": {"notes": ["The slab of (0 1 1) gave no values. A run needed more time or memory than it was given.", "The remaining notes are on the crystal's structure and ground state.", "The crystal's relaxation began in space group I-4 with 40 atoms in the primitive cell, and didn't keep that symmetry.", "The magnetic order is undecided, since an order that lay near or below parallel spins in rougher runs has no final run on this structure."]}, "run_times": {"this_calculation": ["The learned potential PET-OMat, first guess at the structure, which DFT may not use (160 atoms): 45 s on 4 vCPUs (AMD EPYC).", "The learned potential PET-OMat, screening and relaxations of candidate slabs, 4 runs: from 14 s (at most 96 atoms) to 12 min (at most 200 atoms, 1 face) on 16 vCPUs (AMD EPYC), summing to 23 min.", "r²SCAN+U single point, 4 runs (320 atoms, 8 k-points, spin-polarised, cell with vacuum): 49 min to 2.1 h each on 32 vCPUs (Intel Xeon), summing to 5.3 h.", "r²SCAN+U single point, 2 runs (160 atoms, 24 k-points, spin-polarised): 7.3 to 8.0 min each on 16 vCPUs (AMD EPYC).", "r²SCAN+U single point, out of memory, 3 runs (320 atoms, 24 k-points, spin-polarised, cell with vacuum): 28 to 53 s each on 32 vCPUs (AMD EPYC), summing to 1.9 min.", "r²SCAN+U single point with band energies, 2 runs (40 atoms, bands at 1 k-point, spin-polarised): 25 s (3×3×3 k-mesh) and 70 s (48 k-points) on 16 vCPUs (AMD EPYC).", "HSE06 single point with band energies (40 atoms, 3×3×3 k-mesh, bands at 6 k-points, spin-polarised): 3.0 min on 32 vCPUs (AMD EPYC).", "Together these used 184 vCPU-hours."]}}